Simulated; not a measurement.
{"formula": "CuS", "space_group": "P6_3mc", "property": "optical response and colour of a metal", "method": {"name": "r²SCAN", "program": "dft", "known_error": "In our tests on 21 metals, its reflectance near 633 nm missed the measured one by 4 percentage points in the median, but by 19 to 28 in copper, TiN and AuAl₂, and in an earlier test by 38 in VN."}, "notes": ["The spectrum is that of independent particles, without local fields or spin–orbit coupling. The free electrons' damping isn't calculated, but taken as 0.1 eV. The transitions between bands are smeared by 0.1 eV, and their lifetimes, which would smooth peaks and dips, are left out.", "A reflectance is a flat surface's at normal incidence, and the colour is that of its mirror reflection in daylight. They and ε are means over polarisations. The film is free-standing and has that mean ε, and the sunlight is AM1.5G. The sphere is far smaller than the wavelength, and a value for a range is a mean over photon energy. The dip is the lowest clear local minimum from 390 to 750 nm, and its place is only rough.", "r²SCAN puts the filled d bands of Cu too high, so any transitions from them begin too low, in a true metal by some tenths of an eV.", "The lowest plasmon is taken as the first energy at which ε₁ rises through zero with an ε₂ under 2, or under 5 if that zero is sharp. The strongest peak of energy loss can lie far higher."], "caution": "The crystal's structure or ground state is in some doubt; see the notes after the results.", "structure": {"cell": {"a": 3.586, "c": 6.185}, "sites": [["Cu", "2b", "1/3", "2/3", 0], ["S", "2b", "1/3", "2/3", 0.3607]], "relaxed_in": "r²SCAN", "starting_structure": "a calculated one from the Alexandria database"}, "values": {"unscreened_plasma_energy_of_free_electrons_eV": 5.06, "polarisation_of_plasmon_and_onset": "none, as they are those of the mean ε", "lowest_plasmon_eV": 2.46, "interband_onset_eV": null, "width_of_clear_window_above_plasmon_eV": 0.05, "reflectance_percent": {"450 nm": 17, "550 nm": 75, "633 nm": 86, "650 nm": 87}, "permittivity_at_633_nm": {"ε1": -5.6, "ε2": 1.2}, "dip_in_reflectance": {"wavelength_nm": 490, "reflectance_percent": 10}, "interband_ε2": {"0.5 eV": 25, "0.75 eV": 18, "1 eV": 18, "1.25 eV": 11, "1.5 eV": 4.1, "2 eV": 0.74, "3 eV": 2.1, "5 eV": 1.6}, "plasmonic_quality_−ε1/ε2_at_633_nm": 4.8, "colour_CIELAB": {"L*": 86, "a*": 6, "b*": 66, "C*": 66}, "sunlight_absorbed_by_an_opaque_piece_percent": 31, "daylight_through_a_10_nm_film_percent": 88, "width_of_hyperbolic_range_eV": 0.0, "absorption_of_a_small_sphere_in_water_um2_per_um3": {"400 to 700 nm": 55, "700 to 1350 nm": 4.3}, "mean_interband_ε2_from_800_to_2500_nm": 15}, "measured": ["Measured on CuS (P63/mmc): plasma energy 4.02 eV (nanostructure, Drude fit).", "Measured on CuS (P63/mmc): plasma energy 4.5 eV (nanostructure, Drude fit)."], "ground_state": {"method": "r²SCAN", "program": "dft", "energy_above_hull_meV_per_atom": 32, "magnetic_order": "none"}, "notes_on_the_results": {"notes": ["The free electrons' plasma energy is 5.06 eV (5.1 across c and 5.0 along c). With the transitions between bands, the lowest plasmon lies at 2.46 eV, where the mean ε₁ rises through zero and ε₂, with the free electrons' part, is 0.90. By axis, the lowest plasmons are: 2.49 eV across c and 2.42 eV along c.", "Up to 8 eV, the mean ε₂ of the transitions between bands has local peaks of 2.5 at 2.8 eV, 7.1 at 6.6 eV and 6.5 at 7.4 eV. It is already over 1 at 0.3 eV, the lowest energy that is looked at, so no onset is given. But it falls under 1 higher up. Counting only energies below 5 eV, it stays there longest from 1.88 eV, and that stretch ends at 2.52 eV. It stays under 1 from the plasmon up to 2.52 eV, which is a clear window of 0.05 eV, less than the transitions are smeared by.", "Between 0.5 and 5 eV, a small sphere of it in water absorbs with its most prominent peak at 2.16 eV, where its cross-section for each volume is 210 μm² per μm³ and ε is −3.6 + 0.82i for the polarisation that absorbs most. The sphere's plasmon needs ε₁ near −3.5 and a small ε₂.", "From 2.42 eV to 2.49 eV, ε₁ is negative for one polarisation and positive for another. But to count as hyperbolic it has to be larger in size than ε₂ in both, and no such range is 0.05 eV wide. Within that stretch it comes nearest at 2.44 eV, where ε is −0.50 + 1.0i across c and 0.24 + 0.38i along c.", "The remaining notes are on the crystal's structure and ground state.", "The crystal lies 32 meV per atom above another structure of this formula, one from our own calculations in space group R-3m.", "Another structure of this formula, a measured one (COD 9009723) in space group P6_3/mmc, lies 24 meV per atom below the crystal."]}, "run_times": {"this_property": ["r²SCAN single point with independent-particle optics (4 atoms, 1,008 k-points, 48 bands, k·p interpolation between the k-points): 42 s on 4 vCPUs (Intel Xeon)."]}}